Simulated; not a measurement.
{"step": "Al(CH3CH(CH2)CH3)3I* → Al(CH3CH(CH2)CH3)3* + I*", "abbreviations": {"CH3CH(CH2)CH3": "isobutyl, C4H9"}, "face": "θ-CuAl₂(001)", "about": "Part of a network of reactions for the thermal atomic layer deposition of CuAl2 on itself. The slab was cut from the crystal at rev-vdW-DF2's lattice (a = 6.044, c = 4.870 Å), and is 7.1 Å thick, with its lowest 55% of atoms held and Al outermost. In rev-vdW-DF2 it had the lowest surface energy of 29 endings of 9 low-index faces that aren't polar, each in its smallest cell, at chemical potentials midway between those of the film's equilibria with its two neighbouring solids. In rev-vdW-DF2's tests of this slab with Cl, CO and an adatom, a finer k-mesh than the energies' moved an energy of adsorption by up to 0.07 eV (5.8%), a wider cell (where the site was the same) by 0.02 eV (1.8%), and more held layers by 0.10 eV (8.0%), where the percentages are of those energies' mean size. The film is taken to be this form of the crystal, though it may grow in another, or be amorphous.", "method": "Plane-wave PAW DFT in our DFT code. rev-vdW-DF2 made the structures and vibrations, from starts that learned potentials proposed, and r²SCAN+rVV10, optB88-vdW and RPBE are single points on those structures. optB88-vdW is close kin to rev-vdW-DF2, so their agreement shows little, and RPBE has no dispersion, so it binds large fragments too weakly. A star marks what is adsorbed. Each fragment is alone in its cell on a clean face, where a film that grows is crowded and rough. Energies are electronic, with no zero-point energy unless they say so. The slab is Al80Cu30, with its lowest 60 atoms held, in a cell of 1.83 nm² by 27.5 Å, with a dipole correction. Its k-mesh is 2×2 shifted for structures and 3×3 for energies, which are extrapolated from a Gaussian smearing of 0.2 eV. Each energy had a search for lower electronic states. rev-vdW-DF2's also tested for a magnet, and the other methods have spin only where it found one. Wavenumbers are with the slab held still, so by the reduced mass the stretch of a bond to one of its atoms is too low, by up to about half where that atom is much the lighter. Reactants and products are each at their lowest found, and apart, from runs that aren't among those timed here. For a metal complex that any cycle doses, a whole silane, H2, O2, O3 and N2O, that is only among the forms in which it lands from the gas. Atoms count as bonded within 1.22 times the sum of their covalent radii plus 0.1 Å, and hollows of different stacking aren't told apart.", "search": "The learned potential PET-MAD began 18 scans and 40 guesses with the bonds half made, and refined the lowest, which it also tried at 24 other places. Another learned potential climbed from 32 copies of the lowest tops. DFT tried 4 of the lowest paths, and a lower one may exist. Moves between sites and conformers are taken to be faster than the step. One calculator jumped between all these structures, which is the likely cause of any warning on its trajectory's energy.", "known_errors": ["Against 15 barriers of small molecules on Ru, Rh, Ir and NiAl, derived from measurements (three are those of functionals that match molecular beams, one of them RPBE), the mean absolute error was 0.41 eV (46% of the mean size) in rev-vdW-DF2, 0.50 (55%) in r²SCAN+rVV10, 0.35 (39%) in optB88-vdW and 0.16 (18%) in RPBE. On average rev-vdW-DF2 put the 7 from the gas 0.56 eV (77%) too low, the 5 splittings on the surface 0.29 eV (31%) too low and the 3 recombinations 0.28 eV (22%) too high. In rev-vdW-DF2, 29 differences between them of over 0.2 eV (0.87 on average) were 58% off, and 86% had the right sign. So rev-vdW-DF2 missed our pass mark (0.2 eV and 25%, with differences under 50% off and 85% right in sign). RPBE met it. Trends between faces are barely tested. No measured case had a halogen, a precursor or a large ligand, or was on Mo or a silicide.", "In all 26 whole reactions that were checked against tabulated enthalpies (of metal halides, carbonyls and RuO₄), all four methods put the way from the gaseous precursor to the film too far uphill, by a mean 1.6 to 1.9 eV a molecule (47% to 57% of the mean size). Their spread doesn't show this error, and how it's shared among the steps is unknown.", "A random 162 steps were searched again on PET-MAD alone, about three times as hard and from another seed. In rev-vdW-DF2 its top was over 0.1 eV lower (about 14% of a typical barrier) in 24, and that much higher in 11. Only 10 of the lower ones were converged saddles that lead to the products, and those were at most 0.5 eV lower.", "As a test of the program alone, VASP made r²SCAN+rVV10 single points on the same structures for 1099 steps of smaller fragments without spin. Its barriers differed from our DFT code's by a mean 0.004 eV (0.6% of their mean size), and by at most 0.03."], "outcome": "The top is a saddle that was converged on DFT's forces, with a negative curvature along its mode. DFT relaxations from its two sides gave the structures before and after it. Those could stop at 0.05 eV/Å, so either may be a shelf and no true minimum.", "top_above_the_reactants_eV": {"rev-vdW-DF2": 0.44, "r²SCAN+rVV10": 0.5, "optB88-vdW": 0.42, "RPBE": 0.47, "range": "0.08 eV, 17% of their mean size (0.08 eV without RPBE)"}, "reaction_energy_eV": {"rev-vdW-DF2": -0.05, "r²SCAN+rVV10": -0.26, "optB88-vdW": 0.04, "RPBE": 0.03, "range": "0.30 eV, of values near zero (0.30 eV without RPBE)", "signs": "differ"}, "rates": {"about": "By transition-state theory, at kT/h over the highest in free energy of the top and the two sides, with no tunnelling, diffusion or count of equivalent paths. Where two fragments meet, a constant is per site, and is to be multiplied by both coverages. The adsorbate's atoms vibrate harmonically on a rigid slab, with imaginary modes and those under 50 cm⁻¹ raised to that, which understates the entropy of what is loosely bound.", "°C": [200, 300, 400], "forward": {"rev-vdW-DF2_zero_point_change_to_the_top_eV": 0.01, "rev-vdW-DF2_prefactor_over_the_top_at_300_°C_per_s": "5.5e+12", "log10_rate_constant_per_s": {"rev-vdW-DF2": [7.9, 8.8, 9.4], "r²SCAN+rVV10": [7.3, 8.2, 8.9], "optB88-vdW": [8.2, 9.0, 9.6], "RPBE": [7.6, 8.5, 9.1], "range": [0.9, 0.8, 0.7], "range_without_RPBE": [0.9, 0.8, 0.7]}}, "backward": {"rev-vdW-DF2_zero_point_change_to_the_top_eV": 0.0, "rev-vdW-DF2_prefactor_over_the_top_at_300_°C_per_s": "1.9e+12", "log10_rate_constant_per_s": {"rev-vdW-DF2": [7.0, 7.9, 8.6], "r²SCAN+rVV10": [4.2, 5.6, 6.6], "optB88-vdW": [8.3, 9.0, 9.5], "RPBE": [7.6, 8.4, 9.0], "range": [4.1, 3.4, 2.9], "range_without_RPBE": [4.1, 3.4, 2.9]}}}, "in_rev-vdW-DF2": {"apart": {"Al(CH3CH(CH2)CH3)3I*": "I to 1 Al", "Al(CH3CH(CH2)CH3)3*": "Al to 2 Al; C to 1 Al", "I*": "I to 2 Al"}, "along_the_path": {"before": {"eV_against_the_top_on_the_structures_mesh": -0.24, "parting_Al1–I41_Å": 2.85, "bonded": "I to 1 Al"}, "top": {"eV_against_the_top_on_the_structures_mesh": 0.0, "parting_Al1–I41_Å": 3.56, "bonded": "I to 2 Al"}, "after": {"eV_against_the_top_on_the_structures_mesh": -0.12, "parting_Al1–I41_Å": 5.08, "bonded": "I to 1 Al"}}, "at_the_top": {"bonds_to_the_slab_Å": {"I41–Al(s)": [2.91, 3.02]}, "own_bonds_Å": {"Al1–C2": 1.99, "C2–C5": 1.54, "C5–C7": 1.53, "C5–C11": 1.53, "Al1–C15": 2.01, "C15–C18": 1.54, "C18–C20": 1.53, "C18–C24": 1.53, "Al1–C28": 1.99, "C28–C31": 1.55, "C31–C33": 1.53, "C31–C37": 1.53}, "bader_charge_e": -0.83, "bader_charges_e": {"Al1": 2.2, "C2": -0.69, "C5": 0.1, "C7": 0.02, "C11": 0.02, "C15": -0.68, "C18": 0.08, "C20": 0.02, "C24": 0.02, "C28": -0.69, "C31": 0.08, "C33": 0.02, "C37": 0.02, "I41": -0.66}, "work_function_eV": {"clean": 4.06, "with_it": 4.06}, "largest_move_of_a_slab_atom_Å": 0.26, "wavenumbers_cm-1": "27i 24 29 31 42 44 53 58 62 67 76 80 90 100 102 107 122 136 164 198 213 233 256 261 270 285 302 328 331 350 371 376 381 406 448 485 512 574 587 631 656 724 784 793 807 890 893 899 929 939 939 941 945 951 956 990 998 1009 1018 1057 1123 1138 1159 1160 1164 1170 1179 1182 1192 1274 1288 1296 1299 1300 1317 1339 1341 1349 1357 1360 1366 1382 1383 1388 1418 1422 1428 1429 1431 1434 1439 1440 1442 1449 1451 1458 2713 2797 2802 2850 2859 2872 2879 2892 2913 2917 2919 2921 2923 2925 2929 2957 2972 2977 2978 2982 2987 2993 2997 2999 3001 3004 3006", "structure_Å": "Al1 0.00 0.00 4.26; C2 -0.27 1.67 5.30; H3 0.72 1.91 5.73; H4 -0.87 1.32 6.17; C5 -0.91 2.98 4.78; H6 -0.96 3.69 5.63; C7 -0.07 3.65 3.69; H8 -0.51 4.62 3.40; H9 0.97 3.82 4.02; H10 -0.03 3.01 2.79; C11 -2.34 2.79 4.28; H12 -2.80 3.75 4.00; H13 -2.36 2.15 3.38; H14 -2.98 2.32 5.04; C15 -1.31 -0.69 2.90; H16 -0.68 -1.39 2.30; H17 -1.56 0.18 2.25; C18 -2.61 -1.43 3.29; H19 -3.14 -1.69 2.34; C20 -2.34 -2.75 4.00; H21 -1.79 -2.60 4.94; H22 -3.29 -3.26 4.25; H23 -1.76 -3.44 3.37; C24 -3.57 -0.55 4.09; H25 -3.12 -0.25 5.05; H26 -3.84 0.36 3.54; H27 -4.50 -1.10 4.31; C28 1.44 -1.23 4.86; H29 1.05 -1.86 5.69; H30 2.20 -0.58 5.35; C31 2.14 -2.14 3.83; H32 2.21 -1.61 2.86; C33 1.37 -3.44 3.59; H34 1.89 -4.08 2.86; H35 1.27 -4.01 4.53; H36 0.36 -3.25 3.21; C37 3.59 -2.45 4.25; H38 4.17 -1.53 4.35; H39 4.09 -3.09 3.50; H40 3.60 -2.98 5.22; I41 2.85 1.43 2.68; Al(s) 1.44 1.48 0.13; Al(s) 4.51 1.88 0.20"}}, "notes": ["Whatever has over nine atoms other than H is in a wider cell than the rest. Each energy is taken against its own cell's clean slab."], "run_times": ["a search for a fragment's poses with the learned potential PET-MAD (151 atoms): 1,490 s on 16 vCPUs (AMD EPYC).", "a search for a step's saddles with the learned potential PET-MAD (151 atoms): 1,990 s on 16 vCPUs (AMD EPYC).", "rev-vdW-DF2 search for a saddle and its ends in our DFT code, with the learned potential PET-MAD choosing the steps, 2 runs (151 atoms): 385 to 6,016 s each on 16 vCPUs (Intel Xeon).", "rev-vdW-DF2 relaxation of a slab in our DFT code (110 atoms): 31 s on 16 vCPUs (AMD EPYC).", "rev-vdW-DF2 single point on a slab in our DFT code, with a search for lower electronic states, 3 runs (110 to 151 atoms): 26 to 1,449 s each on 16 vCPUs (AMD EPYC, Intel Xeon).", "r²SCAN+rVV10 single point on a slab in our DFT code, with a search for lower electronic states, 2 runs (110 to 151 atoms): 165 to 981 s each on 16 vCPUs (AMD EPYC, Intel Xeon).", "optB88-vdW single point on a slab in our DFT code, with a search for lower electronic states, 2 runs (110 to 151 atoms): 61 to 114 s each on 16 vCPUs (AMD EPYC).", "RPBE single point on a slab in our DFT code, with a search for lower electronic states, 2 runs (110 to 151 atoms): 47 to 135 s each on 16 vCPUs (AMD EPYC, Intel Xeon).", "searches for saddles and their ends with a learned potential, and not DFT (151 atoms): 18 s on one shared H100.", "rev-vdW-DF2 force constants of an adsorbate by finite differences in our DFT code, 7 runs (151 atoms): 827 to 2,477 s each on 16 vCPUs (AMD EPYC, Intel Xeon)."]}